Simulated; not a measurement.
{"formula": "Zn4SiS6", "space_group": "Cc", "property": "relaxed structure and formation energy", "method": {"name": "r²SCAN", "program": "dft", "known_error": "On compounds other than oxides and halides in our tests, it missed measured formation enthalpies by 0.06 eV per atom and volumes by 1.6% on average. Its competing phases and elements may have used any of our builds. Put on one zero, their energies agreed within 0.13 meV per atom in nine of ten, but about one magnetic run in fifty ended in another state."}, "notes": ["A learned potential took the relaxation's first steps, and DFT finished it. No distortion of lower symmetry was looked for, except any that an order of spins or orbitals brings, so the crystal may be unstable against one.", "The hull is built from a list of measured and predicted phases of these elements, in the same method. Most of those were relaxed by a learned potential and then loosely by DFT, which in a few left the potential's cell as it was.", "A label such as Zn1 counts that element's sites, in the structure's order.", "The formation energy is relative to hcp Zn, diamond Si and orthorhombic S₈.", "Our list of phases has no other structure of this formula, so none was compared.", "The gap in r²SCAN is typically 20 to 30% too narrow, by our tests."], "values": {"formation_energy_eV_per_atom": -0.851, "energy_above_hull_meV_per_atom": 70, "cohesive_energy_eV_per_atom": 3.42, "band_gap_eV": 2.23, "gap_is_direct": true, "least_direct_gap_eV": 2.23, "density_g_per_cm3": 3.69, "volume_Å3_per_atom": 19.72, "magnetic_order": "none", "dimensions_of_bonding": 3, "is_polar": true, "nearest_neighbours_Å": {"Si–S": 2.09, "Zn–S": 2.34}, "neighbours": {"Zn1 and Zn3": "4 S at 2.34 to 2.40 Å [ZnS₄, with angles of 90 to 121°]", "Zn2 and Zn4": "4 S at 2.37 to 2.43 Å [ZnS₄, with angles of 87 to 123°]", "Si": "4 S (3 at 2.09 and 1 at 2.10 Å) [SiS₄ tetrahedron]", "S1, S2, S3 and S5": "1 Si at 2.09 to 2.10 Å and 2 Zn at 2.34 to 2.43 Å", "S4 and S6": "4 Zn at 2.37 to 2.43 Å"}, "shortest_distances_of_other_pairs_Å": {"Zn–Si": 3.42, "Zn–Zn": 3.49}, "lowest_mixture_of_other_formulas": [{"formula": "ZnS", "space_group": "F-43m", "share_of_atoms": 0.727, "formation_energy_eV_per_atom": -0.982, "structure_is_from": "the Materials Project"}, {"formula": "SiS2", "space_group": "Ibam", "share_of_atoms": 0.273, "formation_energy_eV_per_atom": -0.759, "structure_is_from": "the Materials Project"}], "energy_above_that_mixture_meV_per_atom": 70}, "structure": {"cell": {"a": 11.678, "b": 6.756, "c": 11.667, "beta": 109.53}, "sites": [["Zn", "4a", 0, 0.0702, 0], ["Zn", "4a", 0.1411, 0.283, 0.3446], ["Zn", "4a", 0.3298, 0.3998, 0.6945], ["Zn", "4a", 0.3453, 0.1044, 0.0024], ["Si", "4a", 0.0763, 0.232, 0.7571], ["S", "4a", 0.1334, 0.487, 0.688], ["S", "4a", 0.1407, 0.0246, 0.1996], ["S", "4a", 0.1461, 0.252, 0.9468], ["S", "4a", 0.3281, 0.2462, 0.5088], ["S", "4a", 0.3863, 0.2581, 0.1949], ["S", "4a", 0.4537, 0.2734, 0.8856]], "relaxed_in": "r²SCAN", "before_relaxation": {"source": "a guess, made by putting other elements into another crystal's structure, and relaxing or resizing it with learned potentials", "space_group": "Cc", "cell": {"a": 11.678, "b": 6.736, "c": 11.683, "beta": 109.8}, "sites": [["Zn", "4a", 0, 0.0692, 0], ["Zn", "4a", 0.1408, 0.2838, 0.3436], ["Zn", "4a", 0.3287, 0.3978, 0.6937], ["Zn", "4a", 0.3442, 0.105, 0.0014], ["Si", "4a", 0.0756, 0.2309, 0.7564], ["S", "4a", 0.1318, 0.4864, 0.6863], ["S", "4a", 0.1419, 0.0255, 0.1998], ["S", "4a", 0.1452, 0.2532, 0.9463], ["S", "4a", 0.3279, 0.2463, 0.5082], ["S", "4a", 0.3853, 0.2598, 0.1934], ["S", "4a", 0.4535, 0.2719, 0.885]]}}, "notes_on_the_results": {"notes": ["Through its 4 S, each Zn shares corners with 8 Zn (Zn–S–Zn 93 to 135°) and 2 Si. Through its 4 S, Si shares corners with 8 Zn.", "The relaxed crystal is itself among the listed phases, one built by analogy with a form of Cd₄SiS₆.", "No moments survive from a start with parallel spins.", "The band gap is direct, at Γ."]}, "run_times": {"relaxation_and_ground_state": ["The learned potential PET-MAD, first guess at the structure, which DFT may not use (22 atoms): 18 s on 4 vCPUs (AMD EPYC).", "r²SCAN single point (22 atoms, 24 k-points, spin-polarised): 31 s on 4 vCPUs (AMD EPYC).", "r²SCAN single point (22 atoms, 98 k-points): 12 s on 16 vCPUs (AMD EPYC).", "r²SCAN relaxation (22 atoms, 24 k-points, 5 steps): 12 s on 16 vCPUs (AMD EPYC).", "r²SCAN single point with band energies (22 atoms, 24 k-points, bands at 54 k-points): 20 s on 16 vCPUs (AMD EPYC).", "r²SCAN single point with band energies (22 atoms, 24 k-points, bands at 5 k-points): 22 s on 4 vCPUs (AMD EPYC).", "Together these used 16 vCPU-minutes."]}}